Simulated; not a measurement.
{"formula": "YFe2B2", "space_group": "I4/mmm", "property": "relaxed structure and formation energy", "method": {"name": "r²SCAN", "program": "dft", "known_error": "On magnetic metals in our tests, it missed measured formation enthalpies by 0.08 eV per atom and volumes by 2% on average."}, "notes": ["A learned potential took the relaxation's first steps, and DFT finished it. No distortion of lower symmetry was looked for, except any that an order of spins or orbitals brings, so the crystal may be unstable against one.", "The hull is built from a list of measured and predicted phases of these elements, in the same method. Most of those were relaxed by a learned potential and then loosely by DFT, which in a few left the potential's cell as it was.", "In our tests the cohesive energies of 22 transition metals missed by 0.4 eV per atom on average, and a compound carries its elements' errors in proportion.", "The states at the Fermi level are averaged over about 0.1 eV.", "r²SCAN puts the magnetic metals Cr, Fe and Co too low in energy beside many of their compounds, so one that has been made can seem unstable, most of all where that element is among its competing phases. In our tests, the formation energies of CoSb, Co₂P, Zr₂Co, HfCo₂, FeGe, FeSi and Cr₃Si lay about 0.1 to 0.2 eV per atom above measured ones, but those of Pt's alloys with Cr or Fe (CrPt₃, FePt, FePt₃ and Fe₃Pt) lay about as far below.", "r²SCAN can give a metal moments that are too large, or that the real one lacks, and can choose the wrong order."], "caution": "Some of these results are doubtful; see the notes after them.", "values": {"formation_energy_eV_per_atom": -0.341, "energy_above_hull_meV_per_atom": 48, "cohesive_energy_eV_per_atom": 5.51, "band_gap_eV": 0.0, "states_at_fermi_level_per_eV_per_atom": 0.33, "unenhanced_sommerfeld_coefficient_mJ_per_K2_per_mol_of_atoms": 0.77, "density_g_per_cm3": 6.19, "volume_Å3_per_atom": 11.92, "magnetic_order": "ferromagnetic", "kind_of_order_is_decided_in_this_method": false, "net_moment_μB_per_formula_unit": 2.94, "dimensions_of_bonding": 3, "is_polar": false, "nearest_neighbours_Å": {"Fe–B": 2.08, "Y–B": 2.78}, "neighbours": {"Y": "8 B at 2.78 Å, 8 Fe at 3.03 Å and 4 Y at 3.46 Å [distorted YB₈ cube]", "Fe": "4 B at 2.08 Å, 4 Fe at 2.45 Å and 4 Y at 3.03 Å [FeB₄ tetrahedron]", "B": "4 Fe at 2.08 Å and 4 Y at 2.78 Å"}, "lowest_mixture_of_other_formulas": [{"formula": "Y2B5", "space_group": "P2_1/c", "share_of_atoms": 0.525, "formation_energy_eV_per_atom": -0.668, "structure_is_by_analogy": true}, {"formula": "Y2Fe14B", "space_group": "P4_2/mnm", "share_of_atoms": 0.425, "formation_energy_eV_per_atom": -0.089, "structure_is_from": "the Materials Project"}, {"formula": "Fe", "share_of_atoms": 0.05}], "energy_above_that_mixture_meV_per_atom": 48}, "structure": {"cell": {"a": 3.461, "c": 9.954}, "sites": [["Y", "2a", 0, 0, 0], ["Fe", "4d", 0, 0.5, 0.25], ["B", "4e", 0, 0, 0.3667]], "relaxed_in": "r²SCAN", "before_relaxation": {"source": "a calculated one from the Materials Project", "space_group": "I4/mmm", "cell": {"a": 3.563, "c": 9.595}, "sites": [["Y", "2a", 0, 0, 0], ["Fe", "4d", 0, 0.5, 0.25], ["B", "4e", 0, 0, 0.345]]}}, "measured": ["Measured at an unlisted temperature: a = 3.546 Å and c = 9.555 Å (Dopovidi Akademii Nauk Ukrains'koi RSR, Seriya A: Fiziko-Matematichni Ta Tekhnichni Nauki 40, 950, 1978; COD 1510693). The relaxed volume is 0.8% smaller. Only the cell is compared, since that entry's coordinates are uncertain."], "notes_on_the_results": {"notes": ["The formation energy is relative to hcp Y (ferromagnetic in r²SCAN, unlike the real metal; the moments lower it by about 40 meV per atom), ferromagnetic bcc Fe and α-rhombohedral B.", "Learned potentials relaxed some other structures of this formula and put them higher, and DFT didn't calculate them, so one may still be lower.", "The magnetic order is undecided, since the lowest states are too close to rank with confidence."]}, "run_times": {"relaxation_and_ground_state": ["r²SCAN single point, 17 runs: from 3 s (5 atoms, 800 k-points, light settings) to 41 s (5 atoms, 1,600 k-points, spin-polarised) on 4 vCPUs, summing to 5.1 min.", "r²SCAN single point, 5 runs (spin-polarised): from 10 s (10 atoms, 400 k-points, light settings) to 20 s (20 atoms, 256 k-points, light settings) on 16 vCPUs (AMD EPYC), summing to 74 s.", "r²SCAN relaxation, 8 runs (spin-polarised): from 36 s (5 atoms, 1,600 k-points, 6 steps) to 2.0 min (20 atoms, 180 k-points, 15 steps) on 16 vCPUs, summing to 8.5 min.", "r²SCAN single point with band energies (5 atoms, 1,568 k-points, bands at 348 k-points, spin-polarised): 16 s on 16 vCPUs (AMD EPYC).", "Together these used 3.0 vCPU-hours."]}}